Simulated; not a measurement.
{"formula": "ZnSiP2", "space_group": "I-42d", "property": "the electronic and static permittivities, Born charges and optical vibrations at Γ", "method": {"name": "the dielectric response, starting from the crystal as relaxed in PBE0", "program": "our DFT code", "run_in": "PBE0", "by_quantity": ["birefringence: PBE0, of the electrons alone, at long wavelengths; in size", "refractive index: PBE0, of the electrons alone, at long wavelengths"], "in_general": "Perturbation theory gives the electronic permittivity and, except in most magnets, the Born charges. Where it can't take the ground state's functional, another stands in. Harmonic vibrations give the ions' part. Against measurements, r²SCAN's electronic permittivity was typically 5% off (HSE06's 2%), at worst 31% high or 66% low, and the top frequency 3%. Across 120 crystals, r²SCAN's static permittivity was typically 4% off below 20, and 21% above. Our DFT code gives the electrons' response and force constants. A repeat uses VASP. Our own scripts take slopes where runs give only forces or Berry phases, impose symmetry and sum rules, find the modes, and apply Gonze and Lee's formulas.", "caveats": ["Our DFT code calculated the response to a field and the vibrations at Γ by perturbation theory in PBE0, for the relaxed crystal. The force constants come from a coarser k-mesh than usual, and are corrected by the change that r²SCAN shows between the two. The field's k-mesh was a little too coarse. So the response is corrected by two thirds of the change that r²SCAN shows from that mesh to a converged one, since HSE06's electronic permittivity changed by about that share in our tests."]}, "values": {"electronic_permittivity": 8.68, "static_permittivity": 10.4, "refractive_index": 2.946, "birefringence": 0.005, "lowest_optical_vibration_at_Γ_in_cm⁻¹": 107, "highest_vibration_at_Γ_without_the_longitudinal_shift_in_cm⁻¹": 502, "highest_vibration_at_Γ_with_the_longitudinal_shift_in_cm⁻¹": 526}, "structure": {"cell": {"a": 5.399, "c": 10.454}, "sites": [["Zn", "4a", 0, 0, 0], ["Si", "4b", 0, 0, 0.5], ["P", "8d", 0.2698, 0.25, 0.125]], "relaxed_in": "PBE0", "starting_structure": "a calculated one from the Open Quantum Materials Database"}, "notes_on_the_results": {"notes": ["Our DFT code calculated the response to a field and the vibrations at Γ by perturbation theory in PBE0, for the relaxed crystal. The force constants come from a coarser k-mesh than usual, and are corrected by the change that r²SCAN shows between the two. The field's k-mesh was a little too coarse. So the response is corrected by two thirds of the change that r²SCAN shows from that mesh to a converged one, since HSE06's electronic permittivity changed by about that share in our tests. Uncorrected, its mean is 8.55.", "Electronic permittivity ε∞, with the ions held: 8.67 in the plane of a and b and 8.70 along c, with a mean of 8.68. Well below the gap and above the vibrations, the mean gives a refractive index of 2.946, and the birefringence is 0.005, with the higher index for a field along c.", "Born charges in e, as means over directions: Zn +1.72 (principal values +1.51, +1.83 and +1.83), Si +2.16, P −1.94.", "Static permittivity, with the ions free and the cell held: 10.5 in the plane of a and b and 10.4 along c, with a mean of 10.4. Of the 1.76 that the ions add to the mean, 0.54 comes from the vibration at 501 cm⁻¹ (kinetic energy 56% Si and 44% P), 0.30 from that at 347 cm⁻¹ (82% P and 14% Zn) and 0.25 from that at 502 cm⁻¹ (53% P and 47% Si). The lowest vibration that adds 0.1 or more is at 188 cm⁻¹ (37% Zn, 33% P and 31% Si), and adds 0.21. The polar vibrations' mean frequency, weighted by what each adds and taken over inverse squares, is 330 cm⁻¹.", "Optical vibrations at Γ, without the longitudinal shift, in cm⁻¹: 107* (×2), 134, 150*, 188* (×2), 265* (×2), 325* (×2), 326, 338, 341, 347*, 394, 468* (×2), 473, 501* (×2), 502*. Those marked * are infrared-active. The lowest one's kinetic energy is 75% Zn and 21% P, and the highest one's 53% P and 47% Si. With the field that a long polar wave brings, the highest frequency in any direction is 526 cm⁻¹, and that vibration's kinetic energy is 56% Si and 44% P."]}, "run_times": {"this_calculation": ["Our DFT code, PBE0 DFPT Γ-point phonons with their ground state (8 atoms, 75 k-points): 6.1 min on 16 vCPUs (AMD EPYC).", "Our DFT code, r²SCAN DFPT Γ-point phonons with their ground state, 2 runs (8 atoms): 15 s (75 k-points) and 21 s (5×5×5 k-mesh) on 16 vCPUs (AMD EPYC).", "Our DFT code, PBE0 single point (8 atoms, 32 k-points): 10 s on 16 vCPUs (AMD EPYC).", "Our DFT code, PBE0 DFPT permittivity and Born charges with their ground state (8 atoms, 32 k-points): 1.7 min on 16 vCPUs (AMD EPYC).", "Our DFT code, PBE0 DFPT permittivity and Born charges with their ground state (8 atoms, 147 k-points): 14 min on 32 vCPUs (Intel Xeon).", "Our DFT code, r²SCAN DFPT permittivity and Born charges with their ground state (8 atoms, 32 k-points): 38 s on 4 vCPUs (Intel Xeon).", "Our DFT code, r²SCAN DFPT permittivity and Born charges with their ground state, 2 runs (8 atoms): 30 s (5×5×5 k-mesh, 6×6×6 k-mesh for the field's response in a reduced basis) and 35 s (147 k-points) on 16 vCPUs (AMD EPYC).", "Together these used 10 vCPU-hours."]}}